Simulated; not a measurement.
{"formula": "VBO3", "space_group": "P2_1/m", "property": "Bader charges", "method": {"name": "r²SCAN+U (U = 1 eV on V), with Bader's analysis of the density", "program": "our DFT code", "known_error": "In our tests on over 100 crystals, our DFT code's and VASP's mean charges of an element differed by 0.01 e in the median, and by about 0.3 e at most, in perchlorates, where our DFT code's match a calculation with all the electrons."}, "notes": ["A Bader charge is not an oxidation state: in a salt it's usually smaller, and in an alloy it also counts how the atoms share the space.", "Our own script averages the atoms' charges, and gives any maximum of the density on a bond between two like atoms of a non-metal or metalloid to those atoms.", "The remaining notes are on the crystal's structure and ground state.", "In our tests on oxides, the gap in r²SCAN with a U missed measured ones by 0.5 eV on average, and was about as often too wide as too narrow.", "r²SCAN+U can choose the wrong magnetic order, or give one to a crystal that really has none.", "With a U, an order of the d orbitals can distort a crystal far more than it really does."], "values": {"mean_charges_e": {"V": 2.01, "B": 2.42, "O": -1.47}, "mean_basin_volumes_Å3": {"V": 8.1, "B": 1.5, "O": 12.6}}, "structure": {"cell": {"a": 3.131, "b": 7.257, "c": 4.397, "beta": 108.57}, "sites": [["V", "2a", 0, 0, 0], ["B", "2e", 0.2757, 0.25, 0.562], ["O", "2e", 0.1075, 0.25, 0.2352], ["O", "4f", 0.3612, 0.0885, 0.735]], "relaxed_in": "r²SCAN+U (U = 1 eV on V)", "starting_structure": "a calculated one from the Alexandria database"}, "ground_state": {"method": "r²SCAN+U", "program": "our DFT code", "energy_above_hull_meV_per_atom": 45, "magnetic_order": "ferromagnetic"}, "notes_on_the_results": {"notes": ["The remaining notes are on the crystal's structure and ground state.", "The crystal's relaxation began in space group Cmcm with 10 atoms in the primitive cell, and didn't keep that symmetry.", "The crystal lies 45 meV per atom above another structure of this formula, a measured one (COD 7209472) in space group R-3c."]}, "run_times": {"this_property": ["Our DFT code, r²SCAN+U single point with Bader charges (10 atoms, 512 k-points, spin-polarised): 31 s on 16 vCPUs (AMD EPYC)."]}}